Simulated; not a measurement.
{"formula": "CdAl2Te4", "space_group": "I-4", "property": "point defect", "of": {"defect": "Pm on Cd's site"}, "method": {"name": "r²SCAN+rVV10 supercell at one k-point, searched from several starting structures in PBEsol, corrected for its size, and set against HSE06's band edges, with the 4f electrons of Pm held in the core, as many as Pm³⁺ has", "program": "VASP 6.6.1, with our DFT code for the band edges and the permittivity, and pydefect 0.10.1 for the correction", "known_error": "This sort of defect wasn't checked systematically, but donors' levels deeper than 0.1 eV were 0.4 eV from measured ones on average, and anion vacancies' 0.6 eV; any level at which the 4f shell of Pm gains or loses an electron is missing, and so is any charge that needs one; formation energies were 0.5 eV off for Schottky and Frenkel pairs, nearly all in halides, and a like calculation of neutral oxygen vacancies was 0.8 eV off."}, "notes": ["Charges from +1 to −3 were calculated, in a supercell of 56 atoms whose images lie 12.4 Å apart. There, at one mean-value k-point, away from Γ, VASP relaxed 20 defect structures with PBEsol, and then, with r²SCAN+rVV10, the best at each charge that the defect held. A relaxation stops, often at its first step in the second functional, once it is predicted to gain under 4 meV more in the first or 8 meV in the second, and that gain is counted. One that runs out of steps may have up to 50 meV left. The size correction (after Kumagai and Oba) uses a static permittivity of 9.5 to 9.6 by axis.", "Only the nearest neighbours are listed, so longer bonds may be left out.", "The remaining notes are on the crystal's structure and ground state.", "The gap in r²SCAN+rVV10 is typically 20 to 30% too narrow, by our tests.", "With spin–orbit coupling a gap in r²SCAN+rVV10 is usually too narrow, so it needn't be nearer the real one than the gap without."], "caution": "Some of these results are doubtful; see the notes after them.", "structure": {"cell": {"a": 6.193, "c": 11.782}, "sites": [["Cd", "2a", 0, 0, 0], ["Al", "2b", 0, 0, 0.5], ["Al", "2c", 0, 0.5, 0.25], ["Te", "8g", 0.2261, 0.2455, 0.6378]], "relaxed_in": "r²SCAN+rVV10", "starting_structure": "a calculated one from the Materials Project"}, "values": {"stable_charges": null, "transition_levels": null, "formation_energy_with_fermi_level_at_valence_band_top_eV": null, "formation_energy_with_fermi_level_in_mid_gap_eV": null}, "ground_state": {"method": "r²SCAN+rVV10", "program": "our DFT code", "energy_above_hull_meV_per_atom": 0, "magnetic_order": "none"}, "notes_on_the_results": {"notes": ["The band edges are HSE06's, by our DFT code, 2.6 eV apart. Aligned by the mean electrostatic potential, HSE06's valence-band top lies 0.25 eV below r²SCAN+rVV10's, and its conduction-band bottom 0.12 eV above r²SCAN+rVV10's, whose gap is 2.20 eV with the supercell's settings. These values leave out spin–orbit coupling, which narrows the ground state's gap by 0.26 eV. Unless it is said below, a deep level stays put while those edges move, so its depth changes by that edge's shift.", "The defect's levels aren't settled, since at a charge of −3 the whole cell rearranged. Started from the same rearrangement, the perfect supercell gains nothing that matters in PBEsol, so the rearrangement is the defect's own, and reaches too far for this cell.", "The study goes on without counting those runs of the defect, so none of the numbers below is settled. As the Fermi level rises through the gap, the defect's charge goes from +1 to 0. (+1/0) lies 1.99 eV above the valence-band top and 0.58 eV below the conduction-band bottom: its electron traps itself on a single Pm (one with 4 Te neighbours). That comes from the closed shell's own orbital, counted from the band edge, which avoids the self-interaction that spreads such a carrier. This level moves with that edge, so HSE06's shift is no part of its depth. A missing state could only deepen the donor level.", "At a charge of +1, it has 4 Te at 3.00 Å, where Cd had 4 Te at 2.83 Å. At a charge of 0 the defect has the trapped electron. 68% of its orbital is on one Pm. The Pm's 4 bonds to Te, of 3.00 Å, change by between −0.01 and +0.01 Å.", "Formation energy, not settled: 1.47 eV with the Fermi level in mid-gap (0.19 eV at the valence-band top and 2.18 eV at the conduction-band bottom), under the conditions of growth that favour the defect most, with chemical potentials, counted from the elements at 0 K, of −3.00 eV for Pm and −0.35 eV for Cd, in equilibrium with elemental Al, solid Al₇Te₁₀ from the Materials Project and solid Pm₂Te₃ (structure by analogy).", "At a charge of 0 the defect can capture a hole from the valence-band top, which frees 1.99 eV. Its luminescence isn't settled, since its levels aren't, so these numbers are only for information. The atoms then move, by 4.5 amu^½ Å in mass-weighted distance, and give 0.11 eV to phonons, so the emission peaks at 1.88 eV. Of that relaxation, 0.05 eV is the correction for the cell's size, mostly for the ions' polarisation beyond it. The motion and its forces are only those within the cell. They relax too little within the cell for the phonons' energy to be told from noise, but by a classical estimate the band is 0.18 eV wide at half its height at 300 K. As it came, that energy is 25 meV, for a Huang–Rhys factor of 4.5, which is only for information. The two states' parabolas cross 8.0 eV up, which is the classical barrier to capture without light. Any error in HSE06's gap passes into these energies.", "At a charge of −3 at least one starting structure didn't settle, or rearranged the whole cell, and is left out. The 4f electrons of Pm are held in the core, so any band edge, level or trapping that they would bring is left out.", "These further numbers aren't settled. Another state at a charge of −3 isn't counted, since the whole cell rearranged. If it is counted, then by r²SCAN+rVV10's own states, at +1, 0, −1, −2 and −3, without the trapped one, (0/−3) lies 0.05 eV below the conduction-band bottom."]}, "run_times": {"this_property": ["Our DFT code, r²SCAN single point, 2 runs (7 atoms): 9 s (4×4×4 k-mesh) and 17 s (200 k-points) on 4 vCPUs (AMD EPYC).", "Our DFT code, r²SCAN single point with band energies, 2 runs (7 atoms, 4×4×4 k-mesh): 11 s (bands at 26 k-points) and 18 s (bands at 62 k-points) on 4 vCPUs (AMD EPYC).", "Our DFT code, HSE06 single point with band energies (7 atoms, 4×4×4 k-mesh, bands at 2 k-points): 56 s on 16 vCPUs (AMD EPYC).", "Our DFT code, r²SCAN single point with band energies (7 atoms, 75 k-points, bands at 4 k-points): 9 s on 4 vCPUs (Intel Xeon 6975P-C).", "Our DFT code, r²SCAN DFPT Γ-point phonons, permittivity and Born charges with their ground state (7 atoms, 75 k-points, 7×7×7 k-mesh for the density and further k-points of its own for the field's response): 2.2 min on 4 vCPUs (AMD EPYC 9R45).", "pydefect, finite-size charge corrections, 29 runs: 2 to 5 s each on 4 vCPUs (Intel Xeon), summing to 77 s.", "Its runs, timed or not, include those on the perfect crystal, and any on an element, but not those behind its hull of competing phases."]}}